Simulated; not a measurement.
{"reaction": "TaCl5 + NH3 → TaCl4(NH2) + HCl", "what": "Exchange of Cl in tantalum pentachloride with NH3, in the gas", "ligands": {"NH2": "amido"}, "about": "Each species is calculated as one uncharged molecule in vacuum, in its lowest form found, whatever its form in a real solid, liquid or vapour. Molecules are chosen to fill series, and some have never been made.", "series": ["Exchange of Cl in MCl5 with NH3, in the gas", "Exchange of X in TaX5 with NH3, in the gas", "Exchange of Cl in TaCl5 with a co-reactant, in the gas"], "method": {"program": "The DFT code, in Gaussian basis sets, with all electrons and scalar relativity (X2C).", "structures": "Shapes, conformers and spins were searched with the learned potential OrbMol-v2. The lowest few of each spin were then relaxed in PBE0-D3(BJ), which also gave the harmonic vibrations. That used x2c-TZVPPall on C and H, and the energies' basis on other atoms.", "energies": "Single points on those structures, each with a search for lower electronic states, in x2c-TZVPPall (quadruple zeta from K on) with added diffuse functions, and with no counterpoise correction. Open shells are unrestricted, and so is a singlet where that lowers it. Each species has the spin that is lowest in ωB97M-V, which is the main method. ωB97M(2) is a double hybrid.", "CCSD(T)": "On restricted Hartree–Fock orbitals, in x2c-TZVPPall, plus MP2's change on going to x2c-QZVPPall with added diffuse functions. Hf to Hg instead have cc-pwCVTZ-PP and cc-pwCVQZ-PP, with core potentials. The valence is correlated, with any shells just under it, and the rest is frozen. It isn't extrapolated to a complete basis.", "thermal_terms": "An ideal gas at 1 bar, of rigid rotors with PBE0-D3(BJ)'s unscaled harmonic vibrations. The entropy of modes under about 100 cm⁻¹ is damped by Grimme's formula. Only one conformer counts, so entropies and free energies of floppy molecules are rough. All the methods share these terms, and the spin–orbit shift.", "charges_and_bond_orders": "Intrinsic charges and spin populations come from the DFT code's own form of intrinsic atomic orbitals, and bond orders are Wiberg–Mayer indices in similar orbitals.", "spin_orbit_coupling": "Its shift is that of self-consistent two-component PBE0, in a triple-zeta basis with spin–orbit core potentials on heavy atoms. A light degenerate radical has its first-order lowering instead, and a free F, Cl or Br atom has its hydride's shift plus that lowering (an atom's from the DFT code's built-in PBE atom)."}, "check_against_measurements": "This reaction counts as unchecked, as the check had too few cases like it. On 30 measured exchange enthalpies (nearly all the mean, per ligand, of replacing all of a centre's halides, methyls or hydrides with HF or water), ωB97M-V is off by a mean of 5 kJ/mol (11%), and passes the marks that were set beforehand.", "check_of_the_search": "Of 139 random reactions that were searched again, with 2.5 times the effort and other random starts, 0 of 263 species and 2 of 32 saddles came out over 4 kJ/mol lower. The largest fall in a barrier was 41 kJ/mol (13%). The reaction enthalpies moved by a mean of 0.1 kJ/mol (0.04%). That leaves out 1 whose repeat hadn't ended.", "products_less_reactants": {"enthalpy_at_298_K_kJ_per_mol": {"ωB97M-V": 11.5, "PBE0-D3(BJ)": 18.6, "r²SCAN-D4": 19.6, "ωB97M(2)": 12.5, "CCSD(T)": 11.2}, "agreement": "The 5 values agree on its sign. They span 8 kJ/mol, or 74% of ωB97M-V's.", "its_parts_kJ_per_mol": {"ωB97M-V electronic energy": 19.6, "spin–orbit shift": 0.1, "PBE0-D3(BJ) zero-point energy": -7.5, "heating to 298 K": -0.7}, "PBE0-D3(BJ)_entropy_at_298_K_J_per_mol_K": 2, "ωB97M-V_Gibbs_energy_at_1_bar_kJ_per_mol": {"298 K": 11, "500 K": 10, "700 K": 8}, "D3(BJ)_dispersion's_part_of_PBE0's_value_kJ_per_mol": 0.4}, "barrier": {"path": "One step, in the reactant's spin, in which one molecule of the co-reactant binds to the centre, and passes a hydrogen to the leaving ligand's donor atom. No other mechanism was searched, and one may be faster. Any complex of the two reactants isn't calculated here. Where a Lewis acid meets a base such as NH3 or H2O, the barrier from their complex can be higher by 100 kJ/mol or more.", "search": "It's the lowest found in 16 tries with the learned potential OrbMol-v2, refined in PBE0-D3(BJ). It was followed downhill to both sides in PBE0-D3(BJ) too.", "check_against_measurements": "This kind of step is unchecked, as the check had no such case. A check on 9 measured activation energies (of β-hydride elimination from alkyls of B, Al and Ga, and of the decay of SiH4, Si2H6 and GeH4) missed its marks, as only 5 gave a saddle in PBE0. With ωB97M-V added for such saddles, 9 of the same cases give one, and ωB97M-V is off by a mean of 10 kJ/mol (6.3%), and most on Si2H6, whose saddle lies under its products. Its changes between like molecules are 83% off, and too few are clear for a verdict.", "from_the_separate_reactants_to_the_saddle_without_tunnelling": {"enthalpy_at_298_K_kJ_per_mol": {"ωB97M-V": 23.8, "PBE0-D3(BJ)": 22.3, "r²SCAN-D4": 20.9, "ωB97M(2)": 23.3, "CCSD(T)": 24.0}, "agreement": "The 5 values agree on its sign. They span 3 kJ/mol, or 13% of ωB97M-V's.", "its_parts_kJ_per_mol": {"ωB97M-V electronic energy": 32.6, "spin–orbit shift": 0.2, "PBE0-D3(BJ) zero-point energy": -4.0, "heating to 298 K": -5.0}, "PBE0-D3(BJ)_entropy_at_298_K_J_per_mol_K": -144, "ωB97M-V_Gibbs_energy_at_1_bar_kJ_per_mol": {"298 K": 67, "500 K": 96, "700 K": 125}, "D3(BJ)_dispersion's_part_of_PBE0's_value_kJ_per_mol": -12.7}, "saddle_in_PBE0-D3(BJ)": {"imaginary_wavenumber_cm⁻¹": 195, "breaking": [{"bond": "N–H", "length_Å": 1.673, "order": 0.18}, {"bond": "Ta–Cl", "length_Å": 2.991, "order": 0.18}], "forming": [{"bond": "Cl–H", "length_Å": 1.362, "order": 0.72}, {"bond": "Ta–N", "length_Å": 2.035, "order": 0.84}], "moving_hydrogen's_intrinsic_charge_e": 0.24, "centre's_intrinsic_charge_e": 1.37, "atoms_Å": "Ta 0.000 0.000 0.000; Cl -0.998 -0.801 -1.908; Cl 2.100 -0.719 -0.635; Cl 0.649 2.266 -1.841; Cl -1.796 1.348 0.536; Cl -0.406 -1.618 1.506; N 1.058 1.454 0.954; H 1.019 2.223 -0.531; H 0.618 2.127 1.564; H 2.048 1.369 1.134"}}, "rates": {"method": "Transition-state theory for this one path, with no tunnelling or recrossing, for a free precursor molecule in 100 Pa of the co-reactant. It's capped where the step or its reverse would outrun the collisions of hard spheres 5 Å across. Where the two bind by over about 90 kJ/mol, most of the precursor can be held as their complex, and reacts more slowly than this. It's the forward rate alone, in the high-pressure limit, so a small molecule at a reactor's pressure can be far slower, and a surface far faster. The rates aren't checked against measurements, and an error of 10 kJ/mol changes one 8-fold at 300 °C. The methods share their entropies, whose error can be tenfold too, and isn't in the spread.", "200 °C": {"log10_of_the_rate_per_s": {"ωB97M-V": -0.2, "PBE0-D3(BJ)": -0.1, "r²SCAN-D4": 0.1, "ωB97M(2)": -0.2, "CCSD(T)": -0.2}, "spread_across_methods_in_powers_of_ten": 0.3, "in_ωB97M-V": {"set_by": "the saddle", "ΔH_kJ_per_mol": 25, "log10_of_the_prefactor_of_exp(−ΔH/RT)_per_s": 2.5}}, "300 °C": {"log10_of_the_rate_per_s": {"ωB97M-V": 0.3, "PBE0-D3(BJ)": 0.5, "r²SCAN-D4": 0.6, "ωB97M(2)": 0.4, "CCSD(T)": 0.3}, "spread_across_methods_in_powers_of_ten": 0.3, "in_ωB97M-V": {"set_by": "the saddle", "ΔH_kJ_per_mol": 25, "log10_of_the_prefactor_of_exp(−ΔH/RT)_per_s": 2.6}}, "400 °C": {"log10_of_the_rate_per_s": {"ωB97M-V": 0.7, "PBE0-D3(BJ)": 0.8, "r²SCAN-D4": 0.9, "ωB97M(2)": 0.8, "CCSD(T)": 0.7}, "spread_across_methods_in_powers_of_ten": 0.2, "in_ωB97M-V": {"set_by": "the saddle", "ΔH_kJ_per_mol": 27, "log10_of_the_prefactor_of_exp(−ΔH/RT)_per_s": 2.8}}}, "species": [{"species": "TaCl5", "name": "tantalum pentachloride", "formula": "Cl5Ta", "spin": "singlet", "starts_relaxed": {"by the learned potential": 16, "by DFT, until clearly higher": 3}, "in_PBE0-D3(BJ)": {"bonds_to_the_centre": [{"ligand": "Cl", "count": 3, "distances_Å": {"Ta–Cl": 2.264}, "bond_order": 1.07, "relaxed_force_constant_N_per_m": 247, "ligand's_intrinsic_charge_e": -0.23}, {"ligand": "Cl", "count": 2, "distances_Å": {"Ta–Cl": 2.313}, "bond_order": 0.95, "relaxed_force_constant_N_per_m": 227, "ligand's_intrinsic_charge_e": -0.3}], "angles_degrees": {"Cl–Ta–Cl": [90, 120, 180]}, "centre's_charge_e": {"intrinsic": 1.3, "Bader": 2.6}, "dipole_moment_D": 0.01, "highest_filled_level_eV": -9.15, "orbital_gap_eV": 5.49, "zero_point_energy_kJ_per_mol": 17.2, "entropy_at_298_K_J_per_mol_K": 399, "strongest_harmonic_infrared_bands_[cm⁻¹,km/mol]": [[140, 9], [166, 10], [371, 182], [409, 194]], "atoms_Å": "Ta 0.000 0.000 0.000; Cl -1.525 -1.192 -1.175; Cl 1.696 -1.302 -0.883; Cl 0.947 1.844 -0.910; Cl -1.696 1.304 0.880; Cl 0.581 -0.656 2.087"}}, {"species": "NH3", "name": "ammonia", "formula": "H3N", "smiles": "N", "spin": "singlet"}, {"species": "TaCl4(NH2)", "name": "amidotetrachlorotantalum", "formula": "H2Cl4NTa", "spin": "singlet", "starts_relaxed": {"by the learned potential": 24, "by DFT, until clearly higher": 3}, "in_PBE0-D3(BJ)": {"bonds_to_the_centre": [{"ligand": "Cl", "count": 2, "distances_Å": {"Ta–Cl": 2.282}, "bond_order": 0.99, "relaxed_force_constant_N_per_m": 246, "ligand's_intrinsic_charge_e": -0.29}, {"ligand": "Cl", "count": 2, "distances_Å": {"Ta–Cl": 2.318}, "bond_order": 0.94, "relaxed_force_constant_N_per_m": 218, "ligand's_intrinsic_charge_e": -0.32}, {"ligand": "NH2", "count": 1, "distances_Å": {"Ta–N": 1.941}, "bond_order": 1.16, "relaxed_force_constant_N_per_m": 405, "ligand's_intrinsic_charge_e": -0.18}], "angles_degrees": {"Cl–Ta–Cl": [92, 121, 171], "Cl–Ta–N": [85, 86, 119]}, "centre's_charge_e": {"intrinsic": 1.4, "Bader": 2.66}, "dipole_moment_D": 2.25, "highest_filled_level_eV": -8.74, "orbital_gap_eV": 5.41, "zero_point_energy_kJ_per_mol": 82.4, "entropy_at_298_K_J_per_mol_K": 406, "strongest_harmonic_infrared_bands_[cm⁻¹,km/mol]": [[364, 159], [401, 126], [524, 156], [710, 91], [3587, 88]], "atoms_Å": "Ta 0.000 0.000 0.000; Cl -1.663 -0.964 -1.230; Cl 1.634 -0.721 -1.478; Cl 0.573 2.189 -0.295; Cl -1.458 0.521 1.727; N 0.943 -1.061 1.323; H 0.654 -1.136 2.286; H 1.775 -1.595 1.121"}}, {"species": "HCl", "name": "hydrogen chloride", "formula": "HCl", "smiles": "Cl", "spin": "singlet"}], "run_times": ["search over shapes, conformers and spins, with the learned potential OrbMol-v2, 4 runs (2 to 8 atoms): 9 to 24 s each on 4 vCPUs (AMD EPYC).", "PBE0-D3(BJ) relaxations and vibrations, in the DFT code, 3 runs (2 to 6 atoms): 4 to 386 s each on 4 vCPUs (AMD EPYC).", "single points in four functionals, with PBE0's charges and bond orders, in the DFT code, 3 runs (2 to 6 atoms): 8 to 61 s each on 4 vCPUs (AMD EPYC).", "PBE0-D3(BJ) relaxations and vibrations, in the DFT code (8 atoms): 350 s on 8 vCPUs (AMD EPYC).", "single points in four functionals, with PBE0's charges and bond orders, in the DFT code, 2 runs (8 to 10 atoms): 60 to 82 s each on 8 vCPUs (AMD EPYC).", "PBE0 single points without and with spin–orbit coupling, in the DFT code, 5 runs (2 to 10 atoms): 3 to 15 s each on 4 vCPUs (AMD EPYC).", "CCSD(T) in a triple-zeta basis, and MP2 in a quadruple-zeta one, in the DFT code, 3 runs (6 to 10 atoms): 49 to 171 s each on 16 vCPUs (AMD EPYC).", "CCSD(T) in a triple-zeta basis, and MP2 in a quadruple-zeta one, in the DFT code, 2 runs (2 to 4 atoms): 3 s each on 4 vCPUs (AMD EPYC).", "search for the saddle point, with the learned potential OrbMol-v2 (10 atoms): 129 s on 4 vCPUs (AMD EPYC).", "PBE0-D3(BJ) saddle search and vibrations, in the DFT code (10 atoms): 561 s on 8 vCPUs (AMD EPYC)."]}